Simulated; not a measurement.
{"formula": "CrRu3", "space_group": "Pmm2", "property": "electric field gradients and quadrupole couplings", "method": {"name": "r²SCAN", "program": "dft", "known_error": "In our tests on 74 crystals, none a known magnet or with a U, 83 quadrupole couplings lay typically 10% from the measured ones, but small ones can be far off, and in four salts with nearly degenerate d orbitals Fe's Mössbauer splittings were mostly 1.6 to 3 times too large."}, "notes": ["The gradients are for atoms at rest. Vzz is the tensor's principal value of largest size. A coupling is the size of eQVzz/h, for the isotope's tabulated quadrupole moment Q (Stone, IAEA, INDC(NDS)-0833, 2021). A site's number counts its element's sites in the structure's order.", "The gradients are those of the magnetic state, whose order, uneven filling of the orbitals or slight distortion can give a site a gradient or an asymmetry that the structure's symmetry forbids. Where it makes a site's atoms differ, the largest is given. An NQR line leaves out the hyperfine field of that order, which would split it.", "The remaining notes are on the crystal's structure and ground state.", "r²SCAN puts the magnetic metals Cr, Fe and Co too low in energy beside many of their compounds, so one that has been made can seem unstable, most of all where that element is among its competing phases.", "r²SCAN can give a metal moments that are too large, or that the real one lacks, and can choose the wrong order."], "caution": "Some of these results are doubtful; see the notes after them.", "values": {"sites": {"Cr": {"Vzz_1e21_V_per_m2": -0.94, "asymmetry": 0.82, "Vzz_axis": "along b", "isotope": "53Cr", "quadrupole_coupling_size_MHz": 3.42, "highest_NQR_line_MHz": 1.89}, "Ru1": {"Vzz_1e21_V_per_m2": 0.21, "asymmetry": 0.34, "isotope": "101Ru", "quadrupole_coupling_size_MHz": 2.36, "highest_NQR_line_MHz": 0.694}, "Ru2": {"Vzz_1e21_V_per_m2": 0.43, "asymmetry": 0.95, "isotope": "101Ru", "quadrupole_coupling_size_MHz": 4.75, "highest_NQR_line_MHz": 1.27}, "Ru3": {"Vzz_1e21_V_per_m2": 0.99, "asymmetry": 0.49, "isotope": "101Ru", "quadrupole_coupling_size_MHz": 11.0, "highest_NQR_line_MHz": 3.18}}}, "structure": {"cell": {"a": 2.71, "b": 4.258, "c": 4.625}, "sites": [["Cr", "1a", 0, 0, 0], ["Ru", "1b", 0, 0.5, 0.3343], ["Ru", "1c", 0.5, 0, 0.4985], ["Ru", "1d", 0.5, 0.5, 0.8483]], "relaxed_in": "r²SCAN", "starting_structure": "a calculated one from the Alexandria database"}, "ground_state": {"method": "r²SCAN", "program": "dft", "energy_above_hull_meV_per_atom": 47, "magnetic_order": "antiferromagnetic"}, "notes_on_the_results": {"notes": ["By Löwdin's projections, Cr's d orbitals hold 5.00 electrons, and dxy + dx²−y² − (dxz + dyz)/2 − dz² is +0.03, with z along the axis of Vzz. These counts move charge from anions to cations, so they compare only between sites with like neighbours, and to about 0.03 electron. A positive imbalance makes Vzz more positive, but uneven p orbitals, which aren't counted, often outweigh it.", "At Ru1, Ru2 and Ru3, a coarser mesh of k-points may change the gradient by up to a quarter, or by 0.04 × 10²¹ V/m² where it is small.", "Where the asymmetry is near 1, Vzz's sign and axis say little.", "The remaining notes are on the crystal's structure and ground state.", "Another structure of this formula, one built by analogy with a form of MnRu₃, in space group P6_3/mmc, lies 6 meV per atom below the crystal."]}, "run_times": {"this_property": ["r²SCAN single point with electric field gradients, 2 runs (8 atoms, spin-polarised): 51 s (2,000 k-points) and 94 s (16×16×16 k-mesh) on 16 vCPUs (Intel Xeon).", "r²SCAN single point (8 atoms, 864 k-points, spin-polarised): 38 s on 16 vCPUs (Intel Xeon).", "Together these used 49 vCPU-minutes."]}}